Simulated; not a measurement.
{"series": "Permittivity and gap: rutile TiO₂ with n times 2 Al for Ti and 1 O vacancy, in the lowest arrangement found, as a (110) film clamped to the lattice of SnO₂", "what_changes": "the share", "about": "These values are gathered from the members' own records, and the series may have further members that aren't given here. A pair of members is compared in the methods that have both. The methods disagree on it if two put it in opposite orders, each by more than any stated margin, and it's otherwise too close to tell if one is within that margin. Signs are counted likewise. A percentage is null where the mean size is within the margin. Agreement between methods doesn't show that they're right.", "quantities": [{"quantity": "1000 over the static permittivity normal to the film", "methods_and_checks": [{"for": ["n = 0"], "about": "DFT in VASP at 0 K, in small ordered cells, from structures that the learned potential PET-MAD proposed. Each functional has its own relaxations. A ferroelectric cell's permittivity is that of one frozen domain. So a dopant or strain that makes it more polar can lower it here, and yet raise it at room temperature, by bringing the Curie point nearer. No such permittivity has a check against measurements. Of the checks against measurements that bear on such cells, r²SCAN+rVV10 passed 1 and missed 3, as the members' records say. Undoped rutile TiO₂ is much too soft here. Its permittivity in r²SCAN+rVV10 is about 270 along a and 440 along c, against a measured 90 and 167 at room temperature, and 115 and 251 at 4 K (Samara and Peercy). So it probably turns polar too readily with strain or dopants. In PBEsol even the stress-free crystal distorts, by its vibration at (½, ½, ¼), which the real one doesn't."}, {"for": ["n = 1 in 16 formula units, Ti₁₄Al₂O₃₁", "n = 1 in 8 formula units, Ti₆Al₂O₁₅"], "about": "DFT in VASP at 0 K, in small ordered cells, from structures that the learned potential PET-MAD proposed. Each functional has its own relaxations. A ferroelectric cell's permittivity is that of one frozen domain. So a dopant or strain that makes it more polar can lower it here, and yet raise it at room temperature, by bringing the Curie point nearer. No such permittivity has a check against measurements. Of the checks against measurements that bear on such cells, r²SCAN+rVV10 passed 1 and missed 4, as the members' records say. It missed the check of changes with doping and alloying. A doped cell is one arrangement in one shape of cell, either of which can decide the sign of a change. Undoped rutile TiO₂ is much too soft here. Its permittivity in r²SCAN+rVV10 is about 270 along a and 440 along c, against a measured 90 and 167 at room temperature, and 115 and 251 at 4 K (Samara and Peercy). So it probably turns polar too readily with strain or dopants. In PBEsol even the stress-free crystal distorts, by its vibration at (½, ½, ¼), which the real one doesn't."}], "members": [{"member": "n = 0", "note": "By formal charges, its ions' shifts give a polarisation in µC/cm² of 51.5 in r²SCAN+rVV10, 60.4 in PBEsol and 57.4 in the LDA. Its own record lists a doubt.", "r²SCAN+rVV10": 22.8, "PBEsol": 26.5, "LDA": 25.5}, {"member": "n = 1 in 16 formula units, Ti₁₄Al₂O₃₁", "note": "By formal charges, its ions' shifts give a polarisation in µC/cm² of 7.9 in r²SCAN+rVV10, 8.9 in PBEsol and 6.6 in the LDA. Its own record lists a doubt."}, {"member": "n = 1 in 8 formula units, Ti₆Al₂O₁₅", "note": "As the cell repeats, its added Al atoms form endless sheets of sites under 4.7 Å apart. By formal charges, its ions' shifts give a polarisation in µC/cm² of 11.2 in r²SCAN+rVV10, 12 in PBEsol and 12 in the LDA. Since the film keeps the shear of its dopants' order, lengths in its plane differ by up to 1.5% in r²SCAN+rVV10 from those of an unsheared film on that electrode, whose permittivity could differ by tens of percent. Its own record lists a doubt.", "r²SCAN+rVV10": 18.1, "PBEsol": 17.4, "LDA": 22.1}]}, {"quantity": "1000 over the mean static permittivity", "methods_and_checks": [{"for": ["n = 0"], "about": "DFT in VASP at 0 K, in small ordered cells, from structures that the learned potential PET-MAD proposed. Each functional has its own relaxations. A ferroelectric cell's permittivity is that of one frozen domain. So a dopant or strain that makes it more polar can lower it here, and yet raise it at room temperature, by bringing the Curie point nearer. No such permittivity has a check against measurements. Of the checks against measurements that bear on such cells, r²SCAN+rVV10 passed 1 and missed 3, as the members' records say. Undoped rutile TiO₂ is much too soft here. Its permittivity in r²SCAN+rVV10 is about 270 along a and 440 along c, against a measured 90 and 167 at room temperature, and 115 and 251 at 4 K (Samara and Peercy). So it probably turns polar too readily with strain or dopants. In PBEsol even the stress-free crystal distorts, by its vibration at (½, ½, ¼), which the real one doesn't."}, {"for": ["n = 1 in 16 formula units, Ti₁₄Al₂O₃₁", "n = 1 in 8 formula units, Ti₆Al₂O₁₅"], "about": "DFT in VASP at 0 K, in small ordered cells, from structures that the learned potential PET-MAD proposed. Each functional has its own relaxations. A ferroelectric cell's permittivity is that of one frozen domain. So a dopant or strain that makes it more polar can lower it here, and yet raise it at room temperature, by bringing the Curie point nearer. No such permittivity has a check against measurements. Of the checks against measurements that bear on such cells, r²SCAN+rVV10 passed 1 and missed 4, as the members' records say. It missed the check of changes with doping and alloying. A doped cell is one arrangement in one shape of cell, either of which can decide the sign of a change. Undoped rutile TiO₂ is much too soft here. Its permittivity in r²SCAN+rVV10 is about 270 along a and 440 along c, against a measured 90 and 167 at room temperature, and 115 and 251 at 4 K (Samara and Peercy). So it probably turns polar too readily with strain or dopants. In PBEsol even the stress-free crystal distorts, by its vibration at (½, ½, ¼), which the real one doesn't."}], "members": [{"member": "n = 0", "note": "By formal charges, its ions' shifts give a polarisation in µC/cm² of 51.5 in r²SCAN+rVV10, 60.4 in PBEsol and 57.4 in the LDA. Its own record lists a doubt.", "r²SCAN+rVV10": 11.9, "PBEsol": 13.7, "LDA": 14.1}, {"member": "n = 1 in 16 formula units, Ti₁₄Al₂O₃₁", "note": "By formal charges, its ions' shifts give a polarisation in µC/cm² of 7.9 in r²SCAN+rVV10, 8.9 in PBEsol and 6.6 in the LDA. Its own record lists a doubt.", "LDA": 7.0}, {"member": "n = 1 in 8 formula units, Ti₆Al₂O₁₅", "note": "As the cell repeats, its added Al atoms form endless sheets of sites under 4.7 Å apart. By formal charges, its ions' shifts give a polarisation in µC/cm² of 11.2 in r²SCAN+rVV10, 12 in PBEsol and 12 in the LDA. Since the film keeps the shear of its dopants' order, lengths in its plane differ by up to 1.5% in r²SCAN+rVV10 from those of an unsheared film on that electrode, whose permittivity could differ by tens of percent. Its own record lists a doubt.", "r²SCAN+rVV10": 21.6, "PBEsol": 22.0, "LDA": 23.7}]}, {"quantity": "the permittivity between fields of ±1 MV/cm normal to the film", "methods_and_checks": [{"for": ["n = 0"], "about": "DFT in VASP at 0 K, in small ordered cells, from structures that the learned potential PET-MAD proposed. Each functional has its own relaxations. Of the checks against measurements that bear on such cells, r²SCAN+rVV10 passed none and missed 1, as the members' records say."}, {"for": ["n = 1 in 16 formula units, Ti₁₄Al₂O₃₁", "n = 1 in 8 formula units, Ti₆Al₂O₁₅"], "about": "DFT in VASP at 0 K, in small ordered cells, from structures that the learned potential PET-MAD proposed. Each functional has its own relaxations. Of the checks against measurements that bear on such cells, r²SCAN+rVV10 passed none and missed 1, as the members' records say. A doped cell is one arrangement in one shape of cell, either of which can decide the sign of a change."}], "members": [{"member": "n = 0", "note": "Its own record lists a doubt.", "r²SCAN+rVV10": 43.8, "PBEsol": 37.6, "LDA": 39.0}, {"member": "n = 1 in 16 formula units, Ti₁₄Al₂O₃₁", "note": "Its own record lists a doubt."}, {"member": "n = 1 in 8 formula units, Ti₆Al₂O₁₅", "note": "As the cell repeats, its added Al atoms form endless sheets of sites under 4.7 Å apart. Since the film keeps the shear of its dopants' order, lengths in its plane differ by up to 1.5% in r²SCAN+rVV10 from those of an unsheared film on that electrode, whose permittivity could differ by tens of percent. Its own record lists a doubt.", "r²SCAN+rVV10": 52.3, "PBEsol": 54.2, "LDA": 44.6}]}, {"quantity": "the gap, in eV", "methods_and_checks": [{"for": ["n = 0"], "about": "DFT in VASP at 0 K, in small ordered cells, from structures that the learned potential PET-MAD proposed. Each functional has its own relaxations, but for the hybrids and any G₀W₀, which are on the r²SCAN+rVV10 structures. Of the checks against measurements that bear on such cells, HSE06 passed 1 and missed none, as the members' records say."}, {"for": ["n = 1 in 16 formula units, Ti₁₄Al₂O₃₁", "n = 1 in 8 formula units, Ti₆Al₂O₁₅"], "about": "DFT in VASP at 0 K, in small ordered cells, from structures that the learned potential PET-MAD proposed. Each functional has its own relaxations, but for the hybrids and any G₀W₀, which are on the r²SCAN+rVV10 structures. Of the checks against measurements that bear on such cells, HSE06 passed 1 and missed none, as the members' records say. A doped cell is one arrangement in one shape of cell, either of which can decide the sign of a change."}], "members": [{"member": "n = 0", "note": "Its own record lists a doubt.", "r²SCAN+rVV10": 2.47, "PBEsol": 2.12, "LDA": 2.09, "HSE06": 3.64, "dielectric-dependent hybrid": 3.4}, {"member": "n = 1 in 16 formula units, Ti₁₄Al₂O₃₁", "note": "Its own record lists a doubt.", "r²SCAN+rVV10": 2.51, "PBEsol": 2.24, "LDA": 2.09, "HSE06": 3.7, "dielectric-dependent hybrid": 3.64}, {"member": "n = 1 in 8 formula units, Ti₆Al₂O₁₅", "note": "As the cell repeats, its added Al atoms form endless sheets of sites under 4.7 Å apart. Since the film keeps the shear of its dopants' order, lengths in its plane differ by up to 1.5% in r²SCAN+rVV10 from those of an unsheared film on that electrode, whose permittivity could differ by tens of percent. Its own record lists a doubt.", "r²SCAN+rVV10": 2.71, "PBEsol": 2.34, "LDA": 2.31, "HSE06": 3.94, "dielectric-dependent hybrid": 4.05}], "agreement": {"margin": 0.02, "all methods": {"on_each_member's_sign": {"agree": 3, "disagree": 0}, "on_each_pair's_order": {"agree": 2, "disagree": 0, "too_close_to_tell": 1}}, "PBEsol against r²SCAN+rVV10": {"on_each_member's_sign": {"agree": 3, "disagree": 0}, "on_each_pair's_order": {"agree": 3, "disagree": 0}, "mean_difference": -0.33, "mean_absolute_difference_as_percent_of_the_mean_size": 12.9, "mean_absolute_difference_in_changes_between_members_as_percent_of_their_mean_size": 41.7}, "LDA against r²SCAN+rVV10": {"on_each_member's_sign": {"agree": 3, "disagree": 0}, "on_each_pair's_order": {"agree": 2, "disagree": 0, "too_close_to_tell": 1}, "mean_difference": -0.4, "mean_absolute_difference_as_percent_of_the_mean_size": 15.6, "mean_absolute_difference_in_changes_between_members_as_percent_of_their_mean_size": 16.7}, "HSE06 against r²SCAN+rVV10": {"on_each_member's_sign": {"agree": 3, "disagree": 0}, "on_each_pair's_order": {"agree": 3, "disagree": 0}, "mean_difference": 1.2, "mean_absolute_difference_as_percent_of_the_mean_size": 46.7, "mean_absolute_difference_in_changes_between_members_as_percent_of_their_mean_size": 25.0}, "dielectric-dependent hybrid against r²SCAN+rVV10": {"on_each_member's_sign": {"agree": 3, "disagree": 0}, "on_each_pair's_order": {"agree": 3, "disagree": 0}, "mean_difference": 1.13, "mean_absolute_difference_as_percent_of_the_mean_size": 44.2, "mean_absolute_difference_in_changes_between_members_as_percent_of_their_mean_size": 170.8}}}]}